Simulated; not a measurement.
{"material": "amorphous Zr₃₆La₂₆Si₂₆Al₁₂ oxide", "nominal_atomic_percent": {"Al": 4.27, "La": 9.25, "O": 64.41, "Si": 9.25, "Zr": 12.81}, "how_its_cells_were_made": "The learned potential PET-MAD-S 1.6 cooled 6 melts of about 101 atoms (starting temperature 3700 to 4400 K) at 82 to 97 K/ps, with its pressure corrected to DFT's, to 45% of their starting temperature, and then to 300 K in a few ps. VASP, in r²SCAN+rVV10 without spin, then relaxed each glass's atoms and volume at 0 K. Springs kept the hot anions from pairing. So fast a quench leaves more disorder than a real glass has, and the composition may really crystallise or unmix.", "cell": "Number 4 of 6. One cell's values scatter about the glass's.", "atoms_in_the_cell": {"Al": 5, "La": 9, "O": 65, "Si": 9, "Zr": 13}, "structure": {"method": "A learned potential's quench, last relaxed in r²SCAN+rVV10 by our DFT code.", "cubic_cell_side_angstrom": 11.066, "positions_angstrom": {"Al": [[2.73, 3.9, 6.55], [2.6, 2.4, 0.65], [4.99, 1.68, 2.03], [3.46, 0.31, 10.36], [8.0, 8.91, 5.94]], "La": [[3.77, 7.6, 0.83], [7.62, 3.62, 7.62], [5.06, 10.18, 4.95], [10.15, 6.93, 8.6], [0.7, 2.02, 8.86], [4.62, 6.26, 5.15], [7.73, 3.62, 3.24], [1.39, 10.2, 7.19], [9.64, 10.82, 3.81]], "O": [[6.99, 5.91, 2.25], [2.44, 9.4, 2.75], [5.23, 11.06, 2.62], [3.23, 9.06, 8.69], [3.38, 8.26, 4.95], [7.56, 9.81, 3.03], [1.11, 5.71, 9.01], [1.69, 4.45, 3.62], [9.77, 8.72, 10.14], [3.84, 3.28, 7.79], [6.96, 1.4, 7.67], [0.96, 8.03, 7.69], [3.75, 3.8, 5.1], [10.75, 3.5, 10.36], [8.3, 6.02, 7.01], [9.61, 2.25, 7.48], [2.62, 10.6, 5.13], [3.62, 6.27, 3.04], [2.7, 3.64, 10.43], [9.4, 4.1, 5.65], [5.75, 5.17, 11.04], [10.4, 6.19, 11.04], [0.8, 2.01, 3.86], [10.71, 9.97, 1.75], [9.93, 7.4, 2.86], [8.16, 5.92, 4.36], [8.48, 4.61, 9.68], [7.97, 10.64, 5.85], [5.66, 8.44, 2.2], [0.6, 9.03, 4.73], [1.82, 6.0, 1.36], [2.88, 0.8, 8.66], [6.75, 10.3, 0.52], [9.26, 8.49, 4.79], [10.75, 0.02, 8.5], [3.11, 2.28, 2.44], [7.65, 7.0, 9.68], [1.22, 3.01, 6.66], [4.71, 7.42, 7.26], [2.79, 5.65, 6.67], [7.95, 10.82, 9.38], [6.6, 8.09, 5.17], [5.06, 11.03, 9.52], [10.57, 0.44, 5.91], [3.44, 9.89, 0.26], [1.79, 0.9, 0.02], [4.22, 1.56, 0.37], [5.51, 2.65, 3.43], [6.33, 3.86, 5.48], [1.15, 3.25, 1.41], [5.7, 2.65, 9.46], [9.14, 1.98, 4.05], [5.0, 10.35, 7.21], [8.17, 7.86, 1.0], [4.9, 1.51, 5.76], [3.55, 6.28, 9.85], [6.64, 1.96, 1.29], [8.72, 4.1, 1.06], [8.57, 2.07, 10.3], [10.5, 6.51, 5.56], [8.16, 8.58, 7.65], [1.13, 6.96, 3.73], [5.89, 5.22, 8.21], [5.84, 8.61, 9.29], [1.27, 8.4, 0.33]], "Si": [[6.27, 9.94, 2.03], [10.75, 7.62, 4.34], [9.1, 5.67, 5.62], [2.22, 9.23, 4.34], [4.75, 9.61, 8.62], [2.05, 5.9, 2.98], [5.1, 2.93, 4.98], [9.15, 3.51, 10.66], [1.68, 2.97, 2.94]], "Zr": [[2.66, 7.02, 8.14], [10.62, 2.4, 5.51], [6.75, 1.2, 10.53], [4.85, 1.45, 7.85], [1.04, 4.99, 10.87], [1.55, 10.17, 1.12], [8.84, 0.36, 7.58], [7.79, 9.03, 10.21], [6.56, 7.09, 7.93], [4.58, 4.43, 9.59], [7.73, 7.57, 3.14], [10.4, 8.02, 0.89], [7.6, 5.79, 0.31]]}}, "density": {"method": "The volume that VASP's r²SCAN+rVV10 gave after the learned potential's quench.", "known_error": "It was 4% from the measured density (root mean square) in 45 oxide glasses and dense films.", "g_per_cm3": 4.73}, "thermal_conductivity": {"method": "Calculated by the harmonic theory of Allen and Feldman, in r²SCAN+rVV10 without spin, by our plane-wave PAW DFT code. That relaxed the cell's atoms again at its volume, to 0.003 eV/Å, and found its force constants by perturbation theory, at 500 eV and Γ. They were interpolated to 4×4×4 wavevectors, with the long-ranged forces of the Born charges. A mode's diffusivity sums its couplings to the others by the heat flux, and we gave that sum's delta function a Gaussian's standard deviation of 1.2 meV, which is four spacings of the lower half of the modes. The modes have Bose–Einstein statistics, and the structure is frozen at every temperature. Anharmonicity, the long free paths of sound waves, any electrons' heat and a film's interfaces are left out.", "known_error": "It usually reads low, and it failed its check on films. For about 55 bulk oxide glasses at room temperature, it gave a median 0.8 of the measured value, and 0.65 to 1.1 for eight in ten. About a quarter of those were measured as diffusivities, which we multiplied by our own heat capacities. For 19 oxide and nitride films the median was 0.8 too, but that range was 0.5 to 1.6, and it predicted the changes between one laboratory's films no better than assuming none. In–Zn and In–Ga–Zn oxides read 0.45 to 0.75, and no oxide of Hf or Zr could be checked. Other temperatures are nearly unchecked, and the cold values can be much lower still, as Si₃N₄'s was at 100 K.", "at_300_k_w_per_m_k": 0.787, "along_x_y_and_z_at_300_k_w_per_m_k": [0.756, 0.832, 0.774], "by_temperature_w_per_m_k": {"100 K": 0.392, "150 K": 0.545, "200 K": 0.655, "250 K": 0.732, "300 K": 0.787, "400 K": 0.856, "500 K": 0.896, "600 K": 0.919}}, "dielectric_response": {"method": "Perturbation theory in r²SCAN+rVV10 by our DFT code, on a shifted 2×2×2 mesh, with the ions' part from the harmonic modes at Γ. One soft mode can dominate that part in a cell.", "known_error": "These weren't themselves checked against measurements. In 356 oxide cells both constants were a median 2% above those of a method in VASP, whose static constant erred by about 25% against measured oxides. That one was 1.6 to 1.8 times too high for five of nine films with much La or Zr, and only 0.4 to 0.6 of the four highest measured constants, those of Nb₂O₅, SrTa₂O₆, LaLuO₃ and a bismuth borate.", "electronic_dielectric_constant": 3.67, "static_dielectric_constant": 15.3, "mean_born_charges_e": {"Al": 2.84, "La": 4.11, "O": -2.22, "Si": 3.41, "Zr": 4.82}}, "run_times": ["r²SCAN+rVV10 relaxation, perturbation theory with a field and Allen–Feldman sums in our DFT code (101 atoms): 462 s on 16 vCPUs (AMD EPYC)."]}